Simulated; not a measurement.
{"formula": "C2H8Co3O10S2", "space_group": "P2_1/c", "property": "magnetic ground state among collinear orders", "method": {"name": "r²SCAN+rVV10", "program": "dft", "known_error": "On insulators without a U in our tests, it told rightly whether a magnet has a net moment or is an antiferromagnet in 124 of 135, missed measured ordered moments by 0.4 μB on average, and gave an order to 9 of 22 that really have none. Its competing phases and elements may have used any of our builds. Put on one zero, their energies agreed within 0.13 meV per atom in nine of ten, but about one magnetic run in fifty ended in another state."}, "notes": ["The moments are spins alone, and a site's is that within a sphere whose radius is about 0.4 of its atom's shortest bond.", "A label such as Co1 counts that element's sites, in the structure's order.", "Without a U, the gap in r²SCAN+rVV10 of a compound with moments on an open d shell can be several times too narrow."], "caution": "Some of these results are doubtful; see the notes after them.", "values": {"magnetic_order": "antiferromagnetic", "kind_of_order_is_decided_in_this_method": true, "net_moment_μB_per_formula_unit": 0.0, "site_moments_μB": {"Co1": [2.53, -2.53], "Co2": [2.53, -2.53], "O2": [0.07, -0.07], "O3": [0.03, -0.03]}, "list_of_orders": [{"order": "spins opposed in none of the Co1–Co2 pairs at 2.93 Å, none at 3.15 Å, all at 3.62 Å and all of the Co2–Co2 pairs at 7.85 Å", "energy_meV_per_magnetic_atom": -28}, {"order": "the ground state's order (spins opposed in none of the Co1–Co2 pairs at 2.93 Å, none at 3.15 Å, all at 3.62 Å and none of the Co2–Co2 pairs at 7.85 Å)", "energy_meV_per_magnetic_atom": -28}, {"order": "spins opposed in half of the Co1–Co2 pairs at 2.93 Å, half at 3.15 Å, all at 3.62 Å and all of the Co2–Co2 pairs at 7.85 Å", "energy_meV_per_magnetic_atom": -22}, {"order": "spins opposed in all of the Co1–Co2 pairs at 2.93 Å, all at 3.15 Å, all at 3.62 Å and none of the Co2–Co2 pairs at 7.85 Å", "energy_meV_per_magnetic_atom": -8.9}, {"order": "parallel spins", "energy_meV_per_magnetic_atom": 0}]}, "structure": {"cell": {"a": 8.928, "b": 5.148, "c": 9.96, "beta": 92.66}, "sites": [["Co", "2a", 0, 0, 0], ["Co", "4e", 0.0823, 0.0228, 0.3599], ["H", "4e", 0.1573, 0.7323, 0.6709], ["H", "4e", 0.1955, 0.1532, 0.5948], ["H", "4e", 0.4178, 0.5217, 0.6328], ["H", "4e", 0.4922, 0.2712, 0.0664], ["C", "4e", 0.4976, 0.5597, 0.4305], ["O", "4e", 0.0582, 0.6585, 0.6823], ["O", "4e", 0.0963, 0.16, 0.552], ["O", "4e", 0.211, 0.6478, 0.4205], ["O", "4e", 0.2945, 0.2192, 0.3457], ["O", "4e", 0.3361, 0.6009, 0.2082], ["S", "4e", 0.3227, -0.0009, 0.8442]], "relaxed_in": "r²SCAN+rVV10", "starting_structure": "a measured one from the Crystallography Open Database"}, "ground_state": {"method": "r²SCAN+rVV10", "program": "dft", "energy_above_hull_meV_per_atom": 152}, "notes_on_the_results": {"notes": ["By their coarse meshes of k-points, the list's energies can be several meV off.", "Spins are parallel out to 3.22 Å, and opposed in all of the Co1–Co2 pairs at 3.63 Å and in all of the Co2–Co2 pairs at 3.64 Å. The spins form alternating (101) layers, 3.2 Å apart.", "This is the lowest state found from 23 collinear starts. The list's distances and energies, per Co, are from rougher runs with fewer k-points, on the structure relaxed from parallel spins. With the two compared states relaxed and with the full k-points, this state lies 29 meV per Co below parallel spins. The list leaves out further states, from −19.1 up."]}}